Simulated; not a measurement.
{"formula": "Ba5Ca2Nb3O15", "space_group": "I4/m", "property": "relaxed structure and formation energy", "method": {"name": "r²SCAN", "program": "dft", "known_error": "On oxides and halides in our tests, it missed measured formation enthalpies by 0.07 eV per atom and volumes by 1% on average. Its competing phases and elements may have used any of our builds. Put on one zero, their energies agreed within 0.13 meV per atom in nine of ten, but about one magnetic run in fifty ended in another state."}, "notes": ["DFT took every step of the relaxation. No distortion of lower symmetry was looked for, except any that an order of spins or orbitals brings, so the crystal may be unstable against one.", "The hull is built from a list of measured and predicted phases of these elements, in the same method. Most of those were relaxed by a learned potential and then loosely by DFT, which in a few left the potential's cell as it was.", "In our tests the cohesive energies of 22 transition metals missed by 0.4 eV per atom on average, and a compound carries its elements' errors in proportion.", "The states at the Fermi level are averaged over about 0.1 eV.", "A label such as Ba1 counts that element's sites, in the structure's order.", "The formation energy is relative to bcc Ba, fcc Ca, bcc Nb and O₂ molecules.", "Our list of phases has no other structure of this formula, so none was compared.", "The relaxed crystal is itself among the listed phases, one from the Materials Project.", "Without a U, r²SCAN can turn an insulating oxide or halide with moments into a metal.", "r²SCAN can give a metal moments that are too large, or that the real one lacks, and can choose the wrong order."], "caution": "Some of these results are doubtful; see the notes after them.", "values": {"formation_energy_eV_per_atom": -3.137, "energy_above_hull_meV_per_atom": 39, "cohesive_energy_eV_per_atom": 6.19, "band_gap_eV": 0.0, "states_at_fermi_level_per_eV_per_atom": 0.3, "unenhanced_sommerfeld_coefficient_mJ_per_K2_per_mol_of_atoms": 0.7, "density_g_per_cm3": 5.67, "volume_Å3_per_atom": 15.05, "magnetic_order": "ferromagnetic", "kind_of_order_is_decided_in_this_method": false, "net_moment_μB_per_formula_unit": 1.0, "dimensions_of_bonding": 3, "is_polar": false, "nearest_neighbours_Å": {"Nb–O": 1.9, "Ca–O": 2.27, "Ba–O": 2.78}, "neighbours": {"Ba1": "12 O (4 at 2.80, 4 at 3.08 and 4 at 3.20 Å) [BaO₁₂ cuboctahedron]", "Ba2": "12 O at 2.78 to 3.25 Å [BaO₁₂ cuboctahedron]", "Ca": "6 O (2 at 2.27, 3 at 2.29 and 1 at 2.31 Å) [CaO₆ octahedron, angles 85 to 95°]", "Nb1 and Nb2": "6 O at 1.95 to 2.13 Å [NbO₆ octahedron]", "Nb3": "6 O (5 at 1.90 to 1.98 and 1 at 2.32 Å) [NbO₆ octahedron, uneven bonds, angles 84 to 96°]", "O1": "2 Nb at 2.08 and 2.13 Å (180° apart) and 4 Ba at 2.96 Å", "O2, O4 and O6": "1 Nb at 1.90 to 1.96 Å, 1 Ca at 2.29 to 2.31 Å and 4 Ba (2 at 2.78 to 2.83 and 2 at 3.19 to 3.25 Å)", "O3": "2 Nb at 1.98 and 2.32 Å (172° apart) and 4 Ba (2 at 2.83 and 2 at 3.05 Å)", "O5 and O7": "1 Nb at 1.96 to 1.98 Å, 1 Ca at 2.27 to 2.29 Å and 4 Ba at 2.88 to 3.13 Å"}, "shortest_distances_of_other_pairs_Å": {"Ba–Nb": 3.59, "Ba–Ca": 3.64}, "lowest_mixture_of_other_formulas": [{"formula": "Ba3CaNb2O9", "space_group": "P-3m1", "share_of_atoms": 0.9, "formation_energy_eV_per_atom": -3.247, "structure_is_from": "the Materials Project"}, {"formula": "BaO2", "space_group": "I4/mmm", "share_of_atoms": 0.06, "formation_energy_eV_per_atom": -2.087, "structure_is_from": "the Materials Project"}, {"formula": "CaO", "space_group": "Fm-3m", "share_of_atoms": 0.04, "formation_energy_eV_per_atom": -3.219, "structure_is_from": "the Materials Project"}], "energy_above_that_mixture_meV_per_atom": 39}, "structure": {"cell": {"a": 13.368, "c": 8.423}, "sites": [["Ba", "4d", 0, 0.5, 0.25], ["Ba", "16i", 0.1003, 0.1971, 0.2447], ["Ca", "8h", 0.2021, 0.3997, 0], ["Nb", "2a", 0, 0, 0], ["Nb", "2b", 0, 0, 0.5], ["Nb", "8h", 0.0982, 0.6943, 0], ["O", "4e", 0, 0, 0.2469], ["O", "8h", 0.0471, 0.3264, 0], ["O", "8h", 0.0565, 0.8627, 0], ["O", "8h", 0.1264, 0.5554, 0], ["O", "8h", 0.2393, 0.7385, 0], ["O", "8h", 0.3565, 0.4734, 0], ["O", "16i", 0.0963, 0.7093, 0.2313]], "relaxed_in": "r²SCAN", "before_relaxation": {"source": "a calculated one from the Materials Project", "space_group": "I4/m", "cell": {"a": 13.58, "c": 8.526}, "sites": [["Ba", "4d", 0, 0.5, 0.25], ["Ba", "16i", 0.0992, 0.198, 0.2452], ["Ca", "8h", 0.2017, 0.3984, 0], ["Nb", "2a", 0, 0, 0], ["Nb", "2b", 0, 0, 0.5], ["Nb", "8h", 0.1016, 0.6936, 0], ["O", "4e", 0, 0, 0.2461], ["O", "8h", 0.0419, 0.3413, 0], ["O", "8h", 0.0469, 0.8585, 0], ["O", "8h", 0.1448, 0.5593, 0], ["O", "8h", 0.2365, 0.753, 0], ["O", "8h", 0.3616, 0.4534, 0], ["O", "16i", 0.0973, 0.7075, 0.2329]]}}, "notes_on_the_results": {"notes": ["Through its 12 O, Ba1 shares faces with 6 Ba, 4 Ca and 4 Nb, and corners with 12 Ba. Through its 12 O, Ba2 shares faces with 6 Ba, 3 Ca and 5 Nb, and corners with 12 Ba. Through its 6 O, Ca shares faces with 8 Ba, and corners with 6 Nb. Through its 6 O, Nb1 shares faces with 8 Ba, and corners with 6 Nb (Nb–O–Nb 172 to 180°). Through its 6 O, Nb2 shares faces with 8 Ba, and corners with 4 Ca and 2 Nb (Nb–O–Nb 180°). Through its 6 O, Nb3 shares faces with 8 Ba, and corners with 5 Ca and 1 Nb (Nb–O–Nb 172°).", "Started from a learned potential's guess instead, DFT ends with 20 of the 50 atoms over 0.15 Å from the places that are given, by up to 0.58 Å for O. That is 17 meV higher for all 50 atoms together.", "The magnetic order is undecided, since the lowest states are too close to rank with confidence.", "Its Fermi level lies about 0.1 eV below a gap of about 3.4 eV, with 2 holes between them for every 50 atoms. A functional without exact exchange, or a high symmetry, can spread out a carrier that the real crystal traps."]}, "run_times": {"relaxation_and_ground_state": ["The learned potential PET-MAD, first guess at the structure, which DFT may not use (50 atoms): 26 s on 4 vCPUs (AMD EPYC).", "r²SCAN single point, 23 runs: from 10 s (50 atoms, 32 k-points, light settings) to 66 s (50 atoms, 160 k-points, spin-polarised) on 16 vCPUs (AMD EPYC), summing to 13 min.", "r²SCAN relaxation, 4 runs (50 atoms): from 35 s (48 k-points, spin-polarised, 3 steps) to 54 s (24 k-points, spin-polarised, 8 steps) on 16 vCPUs (AMD EPYC), summing to 3.0 min.", "r²SCAN single point with band energies, 2 runs (50 atoms, 160 k-points, spin-polarised): 92 s (bands at 32 k-points) and 1.9 min (bands at 62 k-points) on 16 vCPUs (AMD EPYC).", "Together these used 5.2 vCPU-hours."]}}